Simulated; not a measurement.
{"material": "amorphous GaYO₃ on 4H-SiC", "family": "amorphous insulators on GaN and silicon carbide", "design": {"channel": "4H-SiC", "host": "Y", "guest": "Ga", "share": 0.5, "nitrogen": 0}, "what": "one periodic stack of amorphous GaYO₃ and 4H-SiC(0001), with two interfaces", "formula": "Ga20Y20C120H24O72Si120", "method": "Quenched from the melt with the learned potential PET-MAD, and partly relaxed in r²SCAN with the channel's inner planes held. The barriers use this stack's line-up, HSE06 edges for the channel, and dielectric-dependent PBE0 edges for the vibrating glass. The channel is two mirrored halves, whose backs are capped with hydrogen and face each other across a gap.", "check_against_measurements": {"summary": "Barriers for holes were compared with 18 photoemission values from three groups, mostly of simple oxides on GaN. A change of insulator within one group's values was 0.63 eV off, against 1.03 eV for predicting no change, but among the metal oxides alone it was hardly better than predicting no change. Barriers for electrons failed the same check (1.6 eV off, no better than no change), and oxynitrides, the interface's own dipole and the other properties are unchecked.", "properties": {"barrier for holes": {"bar": "missed, with an error in a change of 0.63 eV, where 0.5 was allowed and predicting no change gives 1.03", "least_change_taken_as_resolved": "0.65 eV"}}, "failed": {"barrier for electrons": "an error in a change of 1.63 eV, against a bar of 0.50 and 1.60 for predicting no change"}}, "known_limit": "Against 12 measured cases on GaN and SiC, ten of this method's conduction edges were within about 0.8 eV, as often high as low. MgO's was about 3 eV too low, and that of an oxide of Al and Ti 1.5 eV too high. So a change in the barrier for electrons between insulators was no better than predicting none.", "caveats": ["By our own rule, a cell is partly crystallised if its cations' strongest Bragg peak is over half a perfect crystal's. Glassy ones have 0.15 to 0.4 of it, and some lie between.", "The hybrid's gaps of these glasses can miss those of real films by about 2 eV either way. Silica's is 9.9 eV against a measured 8.9 (Afanas'ev and Stesmans, 2000), and MgO's barriers on GaN are 2.3 eV for holes and 0.1 for electrons, against a measured 1.2 and 2.8 (Supardan and colleagues, 2019)."], "quench_ps": 13.8, "partly_crystallised": false, "strongest_bragg_peak_of_the_cations": 0.275, "barriers_ev": {"electrons": 0.026, "holes": 2.26}, "r2scan_gap_at_one_k_point_ev": 2.766, "largest_force_left_ev_angstrom": 0.089, "structure_from_learned_potential": {"lattice_angstrom": [[9.228, 5.328, 0.0], [-9.228, 5.328, 0.0], [0.0, 0.0, 44.593]], "sites_fractional": [["Si", 0.0048, 0.5043, 0.6148], ["Si", 0.1733, 0.8384, 0.6159], ["Si", 0.0035, 0.0054, 0.6151], ["Si", 0.1683, 0.3388, 0.6131], ["Si", 0.3358, 0.6674, 0.6128], ["Si", 0.3332, 0.1699, 0.6166], ["Si", 0.5016, 0.5048, 0.6148], ["Si", 0.6685, 0.8366, 0.6128], ["Si", 0.5041, 0.0033, 0.6152], ["Si", 0.6676, 0.3362, 0.6147], ["Si", 0.8334, 0.668, 0.6151], ["Si", 0.8374, 0.1743, 0.6133], ["C", 0.169, 0.6698, 0.6005], ["C", 0.3382, 0.006, 0.6015], ["C", 0.1689, 0.1695, 0.6006], ["C", 0.3369, 0.5025, 0.5993], ["C", 0.502, 0.8372, 0.6], ["C", 0.5005, 0.3363, 0.6017], ["C", 0.6687, 0.6697, 0.6001], ["C", 0.836, 0.0047, 0.6007], ["C", 0.668, 0.1701, 0.6004], ["C", 0.8353, 0.5024, 0.6012], ["C", 0.0022, 0.8358, 0.602], ["C", 0.0013, 0.3381, 0.5995], ["Si", 0.1666, 0.667, 0.5582], ["Si", 0.3342, 0.0012, 0.5587], ["Si", 0.1673, 0.1667, 0.5583], ["Si", 0.3342, 0.5002, 0.5576], ["Si", 0.5001, 0.8342, 0.5578], ["Si", 0.4996, 0.3335, 0.5586], ["Si", 0.6669, 0.6669, 0.5579], ["Si", 0.834, 0.0009, 0.558], ["Si", 0.6665, 0.1672, 0.558], ["Si", 0.8337, 0.5004, 0.5584], ["Si", 0.0004, 0.8337, 0.5588], ["Si", 1.0, 0.3343, 0.5577], ["C", 0.1667, 0.5, 0.5441], ["C", 0.3333, 0.8333, 0.5441], ["C", 0.1667, 1.0, 0.5441], ["C", 0.3333, 0.3333, 0.5441], ["C", 0.5, 0.6667, 0.5441], ["C", 0.5, 0.1667, 0.5441], ["C", 0.6667, 0.5, 0.5441], ["C", 0.8333, 0.8333, 0.5441], ["C", 0.6667, 1.0, 0.5441], ["C", 0.8333, 0.3333, 0.5441], ["C", 0.0, 0.6667, 0.5441], ["C", 0.0, 0.1667, 0.5441], ["Si", 0.1667, 0.5, 0.5016], ["Si", 0.3333, 0.8333, 0.5016], ["Si", 0.1667, 1.0, 0.5016], ["Si", 0.3333, 0.3333, 0.5016], ["Si", 0.5, 0.6667, 0.5016], ["Si", 0.5, 0.1667, 0.5016], ["Si", 0.6667, 0.5, 0.5016], ["Si", 0.8333, 0.8333, 0.5016], ["Si", 0.6667, 1.0, 0.5016], ["Si", 0.8333, 0.3333, 0.5016], ["Si", 0.0, 0.6667, 0.5016], ["Si", 0.0, 0.1667, 0.5016], ["C", 0.1667, 0.6667, 0.4875], ["C", 0.3333, 0.0, 0.4875], ["C", 0.1667, 0.1667, 0.4875], ["C", 0.3333, 0.5, 0.4875], ["C", 0.5, 0.8333, 0.4875], ["C", 0.5, 0.3333, 0.4875], ["C", 0.6667, 0.6667, 0.4875], ["C", 0.8333, 0.0, 0.4875], ["C", 0.6667, 0.1667, 0.4875], ["C", 0.8333, 0.5, 0.4875], ["C", 0.0, 0.8333, 0.4875], ["C", 0.0, 0.3333, 0.4875], ["Si", 0.1667, 0.6667, 0.4451], ["Si", 0.3333, 0.0, 0.4451], ["Si", 0.1667, 0.1667, 0.4451], ["Si", 0.3333, 0.5, 0.4451], ["Si", 0.5, 0.8333, 0.4451], ["Si", 0.5, 0.3333, 0.4451], ["Si", 0.6667, 0.6667, 0.4451], ["Si", 0.8333, 0.0, 0.4451], ["Si", 0.6667, 0.1667, 0.4451], ["Si", 0.8333, 0.5, 0.4451], ["Si", 0.0, 0.8333, 0.4451], ["Si", 0.0, 0.3333, 0.4451], ["C", 1.0, 0.5, 0.4312], ["C", 0.1667, 0.8333, 0.4312], ["C", 0.0, 0.0, 0.4312], ["C", 0.1667, 0.3333, 0.4312], ["C", 0.3333, 0.6667, 0.4312], ["C", 0.3333, 0.1667, 0.4312], ["C", 0.5, 0.5, 0.4312], ["C", 0.6667, 0.8333, 0.4312], ["C", 0.5, 1.0, 0.4312], ["C", 0.6667, 0.3333, 0.4312], ["C", 0.8333, 0.6667, 0.4312], ["C", 0.8333, 0.1667, 0.4312], ["Si", 1.0, 0.5, 0.3887], ["Si", 0.1667, 0.8333, 0.3887], ["Si", 0.0, 0.0, 0.3887], ["Si", 0.1667, 0.3333, 0.3887], ["Si", 0.3333, 0.6667, 0.3887], ["Si", 0.3333, 0.1667, 0.3887], ["Si", 0.5, 0.5, 0.3887], ["Si", 0.6667, 0.8333, 0.3887], ["Si", 0.5, 1.0, 0.3887], ["Si", 0.6667, 0.3333, 0.3887], ["Si", 0.8333, 0.6667, 0.3887], ["Si", 0.8333, 0.1667, 0.3887], ["C", 0.1667, 0.6667, 0.3745], ["C", 0.3333, 0.0, 0.3745], ["C", 0.1667, 0.1667, 0.3745], ["C", 0.3333, 0.5, 0.3745], ["C", 0.5, 0.8333, 0.3745], ["C", 0.5, 0.3333, 0.3745], ["C", 0.6667, 0.6667, 0.3745], ["C", 0.8333, 0.0, 0.3745], ["C", 0.6667, 0.1667, 0.3745], ["C", 0.8333, 0.5, 0.3745], ["C", 0.0, 0.8333, 0.3745], ["C", 0.0, 0.3333, 0.3745], ["H", 0.1667, 0.6667, 0.3506], ["H", 0.3333, 0.0, 0.3506], ["H", 0.1667, 0.1667, 0.3506], ["H", 0.3333, 0.5, 0.3506], ["H", 0.5, 0.8333, 0.3506], ["H", 0.5, 0.3333, 0.3506], ["H", 0.6667, 0.6667, 0.3506], ["H", 0.8333, 0.0, 0.3506], ["H", 0.6667, 0.1667, 0.3506], ["H", 0.8333, 0.5, 0.3506], ["H", 0.0, 0.8333, 0.3506], ["H", 0.0, 0.3333, 0.3506], ["Si", 0.9972, 0.5011, 0.0002], ["Si", 0.1723, 0.8348, 0.0005], ["Si", 0.9963, 0.002, 0.0], ["Si", 0.1662, 0.3379, 0.0009], ["Si", 0.3336, 0.667, 0.0005], ["Si", 0.3294, 0.1652, 0.0005], ["Si", 0.497, 0.4941, 0.999], ["Si", 0.6599, 0.8283, 0.9971], ["Si", 0.497, 0.0026, 0.9995], ["Si", 0.6641, 0.3313, 0.9992], ["Si", 0.8263, 0.6594, 0.0006], ["Si", 0.8324, 0.1689, 0.0007], ["C", 0.1661, 0.6662, 0.0143], ["C", 0.3327, 0.0014, 0.0149], ["C", 0.1633, 0.168, 0.0138], ["C", 0.334, 0.5006, 0.0143], ["C", 0.4985, 0.8353, 0.0131], ["C", 0.4975, 0.3301, 0.0142], ["C", 0.6623, 0.6644, 0.0134], ["C", 0.8286, 0.9978, 0.013], ["C", 0.6651, 0.1659, 0.0138], ["C", 0.8306, 0.4971, 0.0145], ["C", 0.999, 0.833, 0.0122], ["C", 0.9989, 0.335, 0.0145], ["Si", 0.1667, 0.6666, 0.0566], ["Si", 0.3337, 0.0004, 0.0568], ["Si", 0.166, 0.167, 0.0565], ["Si", 0.3338, 0.5002, 0.0565], ["Si", 0.5001, 0.8338, 0.056], ["Si", 0.4998, 0.3329, 0.0563], ["Si", 0.6655, 0.6662, 0.056], ["Si", 0.832, 0.9991, 0.056], ["Si", 0.6662, 0.1665, 0.0563], ["Si", 0.8326, 0.4992, 0.0566], ["Si", 0.9998, 0.8333, 0.056], ["Si", 0.9999, 0.3338, 0.0567], ["C", 0.1667, 0.5, 0.0705], ["C", 0.3333, 0.8333, 0.0705], ["C", 0.1667, 1.0, 0.0705], ["C", 0.3333, 0.3333, 0.0705], ["C", 0.5, 0.6667, 0.0705], ["C", 0.5, 0.1667, 0.0705], ["C", 0.6667, 0.5, 0.0705], ["C", 0.8333, 0.8333, 0.0705], ["C", 0.6667, 1.0, 0.0705], ["C", 0.8333, 0.3333, 0.0705], ["C", 0.0, 0.6667, 0.0705], ["C", 0.0, 0.1667, 0.0705], ["Si", 0.1667, 0.5, 0.1129], ["Si", 0.3333, 0.8333, 0.1129], ["Si", 0.1667, 1.0, 0.1129], ["Si", 0.3333, 0.3333, 0.1129], ["Si", 0.5, 0.6667, 0.1129], ["Si", 0.5, 0.1667, 0.1129], ["Si", 0.6667, 0.5, 0.1129], ["Si", 0.8333, 0.8333, 0.1129], ["Si", 0.6667, 1.0, 0.1129], ["Si", 0.8333, 0.3333, 0.1129], ["Si", 0.0, 0.6667, 0.1129], ["Si", 0.0, 0.1667, 0.1129], ["C", 0.1667, 0.6667, 0.1271], ["C", 0.3333, 0.0, 0.1271], ["C", 0.1667, 0.1667, 0.1271], ["C", 0.3333, 0.5, 0.1271], ["C", 0.5, 0.8333, 0.1271], ["C", 0.5, 0.3333, 0.1271], ["C", 0.6667, 0.6667, 0.1271], ["C", 0.8333, 0.0, 0.1271], ["C", 0.6667, 0.1667, 0.1271], ["C", 0.8333, 0.5, 0.1271], ["C", 0.0, 0.8333, 0.1271], ["C", 0.0, 0.3333, 0.1271], ["Si", 0.1667, 0.6667, 0.1694], ["Si", 0.3333, 0.0, 0.1694], ["Si", 0.1667, 0.1667, 0.1694], ["Si", 0.3333, 0.5, 0.1694], ["Si", 0.5, 0.8333, 0.1694], ["Si", 0.5, 0.3333, 0.1694], ["Si", 0.6667, 0.6667, 0.1694], ["Si", 0.8333, 0.0, 0.1694], ["Si", 0.6667, 0.1667, 0.1694], ["Si", 0.8333, 0.5, 0.1694], ["Si", 0.0, 0.8333, 0.1694], ["Si", 0.0, 0.3333, 0.1694], ["C", 1.0, 0.5, 0.1834], ["C", 0.1667, 0.8333, 0.1834], ["C", 0.0, 0.0, 0.1834], ["C", 0.1667, 0.3333, 0.1834], ["C", 0.3333, 0.6667, 0.1834], ["C", 0.3333, 0.1667, 0.1834], ["C", 0.5, 0.5, 0.1834], ["C", 0.6667, 0.8333, 0.1834], ["C", 0.5, 1.0, 0.1834], ["C", 0.6667, 0.3333, 0.1834], ["C", 0.8333, 0.6667, 0.1834], ["C", 0.8333, 0.1667, 0.1834], ["Si", 1.0, 0.5, 0.2259], ["Si", 0.1667, 0.8333, 0.2259], ["Si", 0.0, 0.0, 0.2259], ["Si", 0.1667, 0.3333, 0.2259], ["Si", 0.3333, 0.6667, 0.2259], ["Si", 0.3333, 0.1667, 0.2259], ["Si", 0.5, 0.5, 0.2259], ["Si", 0.6667, 0.8333, 0.2259], ["Si", 0.5, 1.0, 0.2259], ["Si", 0.6667, 0.3333, 0.2259], ["Si", 0.8333, 0.6667, 0.2259], ["Si", 0.8333, 0.1667, 0.2259], ["C", 0.1667, 0.6667, 0.24], ["C", 0.3333, 0.0, 0.24], ["C", 0.1667, 0.1667, 0.24], ["C", 0.3333, 0.5, 0.24], ["C", 0.5, 0.8333, 0.24], ["C", 0.5, 0.3333, 0.24], ["C", 0.6667, 0.6667, 0.24], ["C", 0.8333, 0.0, 0.24], ["C", 0.6667, 0.1667, 0.24], ["C", 0.8333, 0.5, 0.24], ["C", 0.0, 0.8333, 0.24], ["C", 0.0, 0.3333, 0.24], ["H", 0.1667, 0.6667, 0.264], ["H", 0.3333, 0.0, 0.264], ["H", 0.1667, 0.1667, 0.264], ["H", 0.3333, 0.5, 0.264], ["H", 0.5, 0.8333, 0.264], ["H", 0.5, 0.3333, 0.264], ["H", 0.6667, 0.6667, 0.264], ["H", 0.8333, 0.0, 0.264], ["H", 0.6667, 0.1667, 0.264], ["H", 0.8333, 0.5, 0.264], ["H", 0.0, 0.8333, 0.264], ["H", 0.0, 0.3333, 0.264], ["Ga", 0.3602, 0.0901, 0.7706], ["O", 0.8178, 0.6607, 0.6521], ["O", 0.0195, 0.9069, 0.8186], ["O", 0.1932, 0.8427, 0.6515], ["O", 0.8822, 0.3615, 0.7594], ["Ga", 0.6585, 0.6315, 0.7872], ["Ga", 0.7889, 0.8704, 0.8961], ["O", 0.1911, 0.846, 0.9637], ["O", 0.1412, 0.3445, 0.7666], ["O", 0.4887, 0.5651, 0.7602], ["O", 0.4644, 0.2107, 0.9154], ["O", 0.3238, 0.7465, 0.8519], ["Y", 0.0659, 0.2252, 0.8637], ["O", 0.2881, 0.9244, 0.7939], ["O", 0.764, 0.9569, 0.7014], ["Y", 0.3113, 0.3121, 0.9283], ["Y", 0.4896, 0.5264, 0.8552], ["O", 0.7732, 0.3382, 0.8185], ["O", 0.5142, 0.8877, 0.7739], ["O", 0.5311, 0.3636, 0.7042], ["O", 0.4886, 0.9446, 0.9056], ["O", 0.6824, 0.6618, 0.8282], ["Y", 0.6697, 0.1652, 0.9289], ["Y", 0.0172, 0.3985, 0.8017], ["O", 0.4732, 0.5159, 0.9066], ["Ga", 0.5057, 0.6783, 0.672], ["O", 0.647, 0.649, 0.702], ["O", 0.9929, 0.3055, 0.7041], ["O", 0.7503, 0.5378, 0.7722], ["O", 0.3444, 0.6637, 0.6492], ["O", 0.0046, 0.0134, 0.6519], ["Ga", 0.3396, 0.0214, 0.9386], ["Y", 0.9378, 0.5853, 0.7414], ["Ga", 0.1382, 0.9284, 0.7255], ["O", 0.297, 0.4151, 0.7101], ["Ga", 0.3281, 0.3856, 0.7862], ["O", 0.5558, 0.195, 0.7753], ["Y", 0.6813, 0.0997, 0.7945], ["O", 0.8245, 0.7249, 0.9074], ["O", 0.6688, 0.3379, 0.6521], ["Ga", 0.1573, 0.5128, 0.9455], ["O", 0.2858, 0.2607, 0.8684], ["Ga", 0.1527, 0.4311, 0.73], ["O", 0.1859, 0.9648, 0.9112], ["O", 0.0376, 0.4248, 0.8547], ["Ga", 0.4716, 0.9325, 0.8647], ["O", 0.8201, 0.6446, 0.9642], ["O", 0.0268, 0.8384, 0.7594], ["Ga", 0.8349, 0.2184, 0.731], ["Ga", 0.6848, 0.4998, 0.6777], ["Ga", 0.4399, 0.2209, 0.8739], ["O", 0.4895, 0.0157, 0.9624], ["Ga", 0.1604, 0.6083, 0.8722], ["O", 0.8045, 0.0728, 0.7562], ["Y", 0.1294, 0.9191, 0.8637], ["O", 0.3354, 0.0392, 0.728], ["O", 0.4982, 0.4097, 0.8061], ["O", 0.0365, 0.6831, 0.869], ["O", 0.3297, 0.1724, 0.6539], ["O", 0.8391, 0.1801, 0.9636], ["Ga", 0.4862, 0.4898, 0.7223], ["O", 0.0037, 0.5076, 0.9633], ["Y", 0.7811, 0.8919, 0.8317], ["Y", 0.9997, 0.8213, 0.94], ["Y", 0.9989, 0.0507, 0.7721], ["O", 0.6651, 0.8396, 0.6503], ["Y", 0.8793, 0.8466, 0.6853], ["O", 0.6048, 0.9653, 0.8345], ["Y", 0.2055, 0.696, 0.6827], ["O", 0.4895, 0.4734, 0.9627], ["O", 0.3115, 0.153, 0.9638], ["O", 0.7796, 0.3735, 0.9053], ["Y", 0.4822, 0.1547, 0.6874], ["O", 0.146, 0.5964, 0.7282], ["O", 0.23, 0.584, 0.9083], ["O", 0.2973, 0.5036, 0.8141], ["O", 0.1643, 0.3469, 0.6487], ["O", 0.3285, 0.6584, 0.9635], ["O", 0.0845, 0.2424, 0.9119], ["O", 0.5131, 0.521, 0.6519], ["Y", 0.6667, 0.4913, 0.929], ["O", 0.8348, 0.1832, 0.6506], ["Y", 0.8302, 0.4637, 0.8623], ["O", 0.0117, 0.5049, 0.652], ["Ga", 0.8699, 0.3531, 0.6761], ["O", 0.5236, 0.0113, 0.6528], ["O", 0.9317, 0.1462, 0.8149], ["Y", 0.4865, 0.7365, 0.9234], ["O", 0.0876, 0.6353, 0.7954], ["O", 0.7884, 0.0257, 0.9144], ["O", 0.5974, 0.3999, 0.8649], ["O", 0.253, 0.1812, 0.7765], ["O", 0.0514, 0.0382, 0.7178], ["Ga", 0.0881, 0.8112, 0.796], ["Ga", 0.6453, 0.3705, 0.7951], ["O", 0.3786, 0.0434, 0.8565], ["Y", 0.3403, 0.7439, 0.8021], ["O", 0.7602, 0.8321, 0.7792], ["Ga", 0.6893, 0.0208, 0.6728], ["O", 0.0377, 0.7665, 0.703], ["O", 0.9458, 0.981, 0.8695], ["O", 0.4471, 0.7549, 0.7023], ["O", 0.1661, 0.3499, 0.9634], ["O", 0.828, 0.4751, 0.6994], ["O", 0.6652, 0.3286, 0.9629], ["Ga", 0.9469, 0.1286, 0.9391], ["O", 0.9907, 0.0059, 0.962], ["Y", 0.6191, 0.8376, 0.7395], ["Y", 0.1635, 0.2132, 0.6817], ["O", 0.6421, 0.8153, 0.961], ["O", 0.615, 0.7769, 0.8763], ["O", 0.6967, 0.1731, 0.7003]]}, "structure_after_r2scan": {"lattice_angstrom": [[9.228, 5.328, 0.0], [-9.228, 5.328, 0.0], [0.0, 0.0, 44.593]], "sites_fractional": [["Si", 0.0025, 0.5006, 0.6146], ["Si", 0.1719, 0.8353, 0.6162], ["Si", 0.0013, 0.0012, 0.6151], ["Si", 0.1669, 0.3357, 0.6134], ["Si", 0.3342, 0.6646, 0.6128], ["Si", 0.332, 0.1666, 0.6164], ["Si", 0.5003, 0.5016, 0.6146], ["Si", 0.6665, 0.8329, 0.6127], ["Si", 0.5027, 0.0, 0.6149], ["Si", 0.6666, 0.3327, 0.6145], ["Si", 0.8315, 0.6642, 0.6151], ["Si", 0.8358, 0.1705, 0.613], ["C", 0.1675, 0.6671, 0.6007], ["C", 0.3365, 0.0026, 0.6016], ["C", 0.1673, 0.1666, 0.6008], ["C", 0.3353, 0.4998, 0.5994], ["C", 0.5005, 0.8341, 0.5999], ["C", 0.4997, 0.3335, 0.6017], ["C", 0.6675, 0.6668, 0.6001], ["C", 0.8343, 0.0013, 0.6007], ["C", 0.667, 0.1672, 0.6003], ["C", 0.834, 0.4995, 0.6011], ["C", 0.001, 0.8327, 0.6021], ["C", 0.0003, 0.3351, 0.5996], ["Si", 0.1664, 0.6666, 0.5583], ["Si", 0.334, 0.0006, 0.5588], ["Si", 0.167, 0.1663, 0.5584], ["Si", 0.3339, 0.4997, 0.5577], ["Si", 0.4998, 0.8336, 0.5578], ["Si", 0.4994, 0.3331, 0.5586], ["Si", 0.6667, 0.6665, 0.5579], ["Si", 0.8337, 0.0003, 0.558], ["Si", 0.6663, 0.1668, 0.558], ["Si", 0.8335, 0.4999, 0.5584], ["Si", 0.0002, 0.833, 0.5589], ["Si", 0.9998, 0.3338, 0.5577], ["C", 0.1667, 0.5, 0.5441], ["C", 0.3333, 0.8333, 0.5441], ["C", 0.1667, 1.0, 0.5441], ["C", 0.3333, 0.3333, 0.5441], ["C", 0.5, 0.6667, 0.5441], ["C", 0.5, 0.1667, 0.5441], ["C", 0.6667, 0.5, 0.5441], ["C", 0.8333, 0.8333, 0.5441], ["C", 0.6667, 1.0, 0.5441], ["C", 0.8333, 0.3333, 0.5441], ["C", 0.0, 0.6667, 0.5441], ["C", 0.0, 0.1667, 0.5441], ["Si", 0.1667, 0.5, 0.5016], ["Si", 0.3333, 0.8333, 0.5016], ["Si", 0.1667, 1.0, 0.5016], ["Si", 0.3333, 0.3333, 0.5016], ["Si", 0.5, 0.6667, 0.5016], ["Si", 0.5, 0.1667, 0.5016], ["Si", 0.6667, 0.5, 0.5016], ["Si", 0.8333, 0.8333, 0.5016], ["Si", 0.6667, 1.0, 0.5016], ["Si", 0.8333, 0.3333, 0.5016], ["Si", 0.0, 0.6667, 0.5016], ["Si", 0.0, 0.1667, 0.5016], ["C", 0.1667, 0.6667, 0.4875], ["C", 0.3333, 0.0, 0.4875], ["C", 0.1667, 0.1667, 0.4875], ["C", 0.3333, 0.5, 0.4875], ["C", 0.5, 0.8333, 0.4875], ["C", 0.5, 0.3333, 0.4875], ["C", 0.6667, 0.6667, 0.4875], ["C", 0.8333, 0.0, 0.4875], ["C", 0.6667, 0.1667, 0.4875], ["C", 0.8333, 0.5, 0.4875], ["C", 0.0, 0.8333, 0.4875], ["C", 0.0, 0.3333, 0.4875], ["Si", 0.1667, 0.6667, 0.4451], ["Si", 0.3333, 0.0, 0.4451], ["Si", 0.1667, 0.1667, 0.4451], ["Si", 0.3333, 0.5, 0.4451], ["Si", 0.5, 0.8333, 0.4451], ["Si", 0.5, 0.3333, 0.4451], ["Si", 0.6667, 0.6667, 0.4451], ["Si", 0.8333, 0.0, 0.4451], ["Si", 0.6667, 0.1667, 0.4451], ["Si", 0.8333, 0.5, 0.4451], ["Si", 0.0, 0.8333, 0.4451], ["Si", 0.0, 0.3333, 0.4451], ["C", 1.0, 0.5, 0.4312], ["C", 0.1667, 0.8333, 0.4312], ["C", 0.0, 0.0, 0.4312], ["C", 0.1667, 0.3333, 0.4312], ["C", 0.3333, 0.6667, 0.4312], ["C", 0.3333, 0.1667, 0.4312], ["C", 0.5, 0.5, 0.4312], ["C", 0.6667, 0.8333, 0.4312], ["C", 0.5, 1.0, 0.4312], ["C", 0.6667, 0.3333, 0.4312], ["C", 0.8333, 0.6667, 0.4312], ["C", 0.8333, 0.1667, 0.4312], ["Si", 1.0, 0.5, 0.3887], ["Si", 0.1667, 0.8333, 0.3887], ["Si", 0.0, 0.0, 0.3887], ["Si", 0.1667, 0.3333, 0.3887], ["Si", 0.3333, 0.6667, 0.3887], ["Si", 0.3333, 0.1667, 0.3887], ["Si", 0.5, 0.5, 0.3887], ["Si", 0.6667, 0.8333, 0.3887], ["Si", 0.5, 1.0, 0.3887], ["Si", 0.6667, 0.3333, 0.3887], ["Si", 0.8333, 0.6667, 0.3887], ["Si", 0.8333, 0.1667, 0.3887], ["C", 0.1667, 0.6667, 0.3745], ["C", 0.3333, 0.0, 0.3745], ["C", 0.1667, 0.1667, 0.3745], ["C", 0.3333, 0.5, 0.3745], ["C", 0.5, 0.8333, 0.3745], ["C", 0.5, 0.3333, 0.3745], ["C", 0.6667, 0.6667, 0.3745], ["C", 0.8333, 0.0, 0.3745], ["C", 0.6667, 0.1667, 0.3745], ["C", 0.8333, 0.5, 0.3745], ["C", 0.0, 0.8333, 0.3745], ["C", 0.0, 0.3333, 0.3745], ["H", 0.1667, 0.6667, 0.3506], ["H", 0.3333, 0.0, 0.3506], ["H", 0.1667, 0.1667, 0.3506], ["H", 0.3333, 0.5, 0.3506], ["H", 0.5, 0.8333, 0.3506], ["H", 0.5, 0.3333, 0.3506], ["H", 0.6667, 0.6667, 0.3506], ["H", 0.8333, 0.0, 0.3506], ["H", 0.6667, 0.1667, 0.3506], ["H", 0.8333, 0.5, 0.3506], ["H", 0.0, 0.8333, 0.3506], ["H", 0.0, 0.3333, 0.3506], ["Si", 0.9985, 0.5009, 0.0001], ["Si", 0.1735, 0.834, 0.001], ["Si", 0.9973, 0.0016, 0.0004], ["Si", 0.1666, 0.3365, 0.0011], ["Si", 0.3347, 0.6665, 0.0005], ["Si", 0.3301, 0.165, 0.0008], ["Si", 0.4979, 0.4938, 0.9989], ["Si", 0.6614, 0.8283, 0.9975], ["Si", 0.4975, 0.0017, 0.9997], ["Si", 0.6652, 0.33, 0.9992], ["Si", 0.8258, 0.658, 0.0007], ["Si", 0.8334, 0.1679, 0.0008], ["C", 0.1672, 0.6655, 0.0145], ["C", 0.3335, 0.0014, 0.0151], ["C", 0.1642, 0.1675, 0.014], ["C", 0.3346, 0.4999, 0.0142], ["C", 0.4993, 0.8348, 0.0132], ["C", 0.4987, 0.33, 0.0141], ["C", 0.6629, 0.6639, 0.0136], ["C", 0.8296, 0.9974, 0.0132], ["C", 0.6661, 0.165, 0.0139], ["C", 0.8315, 0.4964, 0.0145], ["C", 0.9993, 0.8319, 0.0122], ["C", 0.9995, 0.3344, 0.0144], ["Si", 0.1668, 0.6663, 0.0566], ["Si", 0.3339, 0.0004, 0.0568], ["Si", 0.1662, 0.1671, 0.0565], ["Si", 0.334, 0.5, 0.0564], ["Si", 0.5001, 0.8337, 0.0559], ["Si", 0.5, 0.3328, 0.0562], ["Si", 0.6653, 0.666, 0.056], ["Si", 0.832, 0.999, 0.056], ["Si", 0.6663, 0.1663, 0.0563], ["Si", 0.8327, 0.4988, 0.0565], ["Si", 0.9997, 0.833, 0.0559], ["Si", 0.9999, 0.3337, 0.0566], ["C", 0.1667, 0.5, 0.0705], ["C", 0.3333, 0.8333, 0.0705], ["C", 0.1667, 1.0, 0.0705], ["C", 0.3333, 0.3333, 0.0705], ["C", 0.5, 0.6667, 0.0705], ["C", 0.5, 0.1667, 0.0705], ["C", 0.6667, 0.5, 0.0705], ["C", 0.8333, 0.8333, 0.0705], ["C", 0.6667, 1.0, 0.0705], ["C", 0.8333, 0.3333, 0.0705], ["C", 0.0, 0.6667, 0.0705], ["C", 0.0, 0.1667, 0.0705], ["Si", 0.1667, 0.5, 0.1129], ["Si", 0.3333, 0.8333, 0.1129], ["Si", 0.1667, 1.0, 0.1129], ["Si", 0.3333, 0.3333, 0.1129], ["Si", 0.5, 0.6667, 0.1129], ["Si", 0.5, 0.1667, 0.1129], ["Si", 0.6667, 0.5, 0.1129], ["Si", 0.8333, 0.8333, 0.1129], ["Si", 0.6667, 1.0, 0.1129], ["Si", 0.8333, 0.3333, 0.1129], ["Si", 0.0, 0.6667, 0.1129], ["Si", 0.0, 0.1667, 0.1129], ["C", 0.1667, 0.6667, 0.1271], ["C", 0.3333, 0.0, 0.1271], ["C", 0.1667, 0.1667, 0.1271], ["C", 0.3333, 0.5, 0.1271], ["C", 0.5, 0.8333, 0.1271], ["C", 0.5, 0.3333, 0.1271], ["C", 0.6667, 0.6667, 0.1271], ["C", 0.8333, 0.0, 0.1271], ["C", 0.6667, 0.1667, 0.1271], ["C", 0.8333, 0.5, 0.1271], ["C", 0.0, 0.8333, 0.1271], ["C", 0.0, 0.3333, 0.1271], ["Si", 0.1667, 0.6667, 0.1694], ["Si", 0.3333, 0.0, 0.1694], ["Si", 0.1667, 0.1667, 0.1694], ["Si", 0.3333, 0.5, 0.1694], ["Si", 0.5, 0.8333, 0.1694], ["Si", 0.5, 0.3333, 0.1694], ["Si", 0.6667, 0.6667, 0.1694], ["Si", 0.8333, 0.0, 0.1694], ["Si", 0.6667, 0.1667, 0.1694], ["Si", 0.8333, 0.5, 0.1694], ["Si", 0.0, 0.8333, 0.1694], ["Si", 0.0, 0.3333, 0.1694], ["C", 1.0, 0.5, 0.1834], ["C", 0.1667, 0.8333, 0.1834], ["C", 0.0, 0.0, 0.1834], ["C", 0.1667, 0.3333, 0.1834], ["C", 0.3333, 0.6667, 0.1834], ["C", 0.3333, 0.1667, 0.1834], ["C", 0.5, 0.5, 0.1834], ["C", 0.6667, 0.8333, 0.1834], ["C", 0.5, 1.0, 0.1834], ["C", 0.6667, 0.3333, 0.1834], ["C", 0.8333, 0.6667, 0.1834], ["C", 0.8333, 0.1667, 0.1834], ["Si", 1.0, 0.5, 0.2259], ["Si", 0.1667, 0.8333, 0.2259], ["Si", 0.0, 0.0, 0.2259], ["Si", 0.1667, 0.3333, 0.2259], ["Si", 0.3333, 0.6667, 0.2259], ["Si", 0.3333, 0.1667, 0.2259], ["Si", 0.5, 0.5, 0.2259], ["Si", 0.6667, 0.8333, 0.2259], ["Si", 0.5, 1.0, 0.2259], ["Si", 0.6667, 0.3333, 0.2259], ["Si", 0.8333, 0.6667, 0.2259], ["Si", 0.8333, 0.1667, 0.2259], ["C", 0.1667, 0.6667, 0.24], ["C", 0.3333, 0.0, 0.24], ["C", 0.1667, 0.1667, 0.24], ["C", 0.3333, 0.5, 0.24], ["C", 0.5, 0.8333, 0.24], ["C", 0.5, 0.3333, 0.24], ["C", 0.6667, 0.6667, 0.24], ["C", 0.8333, 0.0, 0.24], ["C", 0.6667, 0.1667, 0.24], ["C", 0.8333, 0.5, 0.24], ["C", 0.0, 0.8333, 0.24], ["C", 0.0, 0.3333, 0.24], ["H", 0.1667, 0.6667, 0.264], ["H", 0.3333, 0.0, 0.264], ["H", 0.1667, 0.1667, 0.264], ["H", 0.3333, 0.5, 0.264], ["H", 0.5, 0.8333, 0.264], ["H", 0.5, 0.3333, 0.264], ["H", 0.6667, 0.6667, 0.264], ["H", 0.8333, 0.0, 0.264], ["H", 0.6667, 0.1667, 0.264], ["H", 0.8333, 0.5, 0.264], ["H", 0.0, 0.8333, 0.264], ["H", 0.0, 0.3333, 0.264], ["Ga", 0.3533, 0.0693, 0.7718], ["O", 0.8145, 0.6532, 0.6522], ["O", 0.994, 0.8498, 0.823], ["O", 0.1897, 0.8375, 0.6521], ["O", 0.8798, 0.3515, 0.7594], ["Ga", 0.6602, 0.628, 0.783], ["Ga", 0.8017, 0.8694, 0.897], ["O", 0.194, 0.8442, 0.9644], ["O", 0.1311, 0.3201, 0.7651], ["O", 0.4779, 0.5315, 0.7608], ["O", 0.4672, 0.2033, 0.9156], ["O", 0.3327, 0.7289, 0.8521], ["Y", 0.0743, 0.2174, 0.8639], ["O", 0.2842, 0.9047, 0.7957], ["O", 0.7656, 0.9518, 0.7007], ["Y", 0.3169, 0.3112, 0.9283], ["Y", 0.4863, 0.5085, 0.8548], ["O", 0.7694, 0.3214, 0.8192], ["O", 0.514, 0.8675, 0.7761], ["O", 0.5245, 0.3503, 0.7033], ["O", 0.4964, 0.9308, 0.9056], ["O", 0.6344, 0.6599, 0.8218], ["Y", 0.6699, 0.1525, 0.9291], ["Y", 0.0153, 0.3793, 0.8013], ["O", 0.4845, 0.5111, 0.9062], ["Ga", 0.5014, 0.6713, 0.6716], ["O", 0.6411, 0.6382, 0.7026], ["O", 0.9846, 0.2946, 0.7037], ["O", 0.7456, 0.5204, 0.775], ["O", 0.3412, 0.6597, 0.6493], ["O", 0.0001, 0.0051, 0.652], ["Ga", 0.3388, 0.0201, 0.9399], ["Y", 0.9332, 0.5719, 0.7424], ["Ga", 0.136, 0.9141, 0.726], ["O", 0.2902, 0.403, 0.7095], ["Ga", 0.323, 0.3613, 0.787], ["O", 0.5485, 0.178, 0.7767], ["Y", 0.6768, 0.086, 0.7956], ["O", 0.8401, 0.7235, 0.9069], ["O", 0.6687, 0.3314, 0.6521], ["Ga", 0.1606, 0.5108, 0.946], ["O", 0.2963, 0.2606, 0.8698], ["Ga", 0.1447, 0.4157, 0.7297], ["O", 0.1869, 0.9586, 0.9122], ["O", 0.0393, 0.4091, 0.8548], ["Ga", 0.474, 0.9206, 0.865], ["O", 0.8178, 0.6415, 0.9643], ["O", 0.0315, 0.828, 0.7606], ["Ga", 0.8267, 0.2109, 0.7306], ["Ga", 0.6797, 0.4898, 0.6775], ["Ga", 0.4446, 0.2116, 0.8739], ["O", 0.4897, 0.0148, 0.9627], ["Ga", 0.1674, 0.5918, 0.8724], ["O", 0.7935, 0.0638, 0.7555], ["Y", 0.1256, 0.8977, 0.8654], ["O", 0.3333, 0.0237, 0.7286], ["O", 0.4787, 0.3709, 0.8101], ["O", 0.044, 0.6656, 0.8712], ["O", 0.3274, 0.1664, 0.6537], ["O", 0.8409, 0.1769, 0.9638], ["Ga", 0.4783, 0.4751, 0.7215], ["O", 0.0074, 0.5094, 0.9632], ["Y", 0.7821, 0.8816, 0.8328], ["Y", 0.0016, 0.8182, 0.9417], ["Y", 0.99, 0.0399, 0.7686], ["O", 0.6616, 0.8331, 0.6503], ["Y", 0.8766, 0.8369, 0.6852], ["O", 0.6163, 0.9649, 0.8368], ["Y", 0.1931, 0.681, 0.6822], ["O", 0.4911, 0.4744, 0.9625], ["O", 0.3119, 0.153, 0.9641], ["O", 0.7826, 0.3588, 0.9056], ["Y", 0.4735, 0.1399, 0.6871], ["O", 0.1407, 0.5828, 0.7281], ["O", 0.2378, 0.5693, 0.9085], ["O", 0.2762, 0.4706, 0.8139], ["O", 0.1633, 0.3422, 0.649], ["O", 0.3312, 0.657, 0.9635], ["O", 0.091, 0.2368, 0.9117], ["O", 0.5107, 0.5152, 0.6519], ["Y", 0.6725, 0.484, 0.9289], ["O", 0.8322, 0.1767, 0.6505], ["Y", 0.8376, 0.4479, 0.8628], ["O", 0.0062, 0.4983, 0.6519], ["Ga", 0.8618, 0.3445, 0.6754], ["O", 0.5213, 0.0053, 0.6524], ["O", 0.9257, 0.1248, 0.8134], ["Y", 0.4939, 0.7267, 0.9237], ["O", 0.0855, 0.6149, 0.7951], ["O", 0.7992, 0.0249, 0.9144], ["O", 0.606, 0.3931, 0.8652], ["O", 0.242, 0.1572, 0.7769], ["O", 0.0506, 0.0254, 0.7173], ["Ga", 0.0834, 0.7895, 0.7971], ["Ga", 0.6345, 0.3526, 0.7975], ["O", 0.3775, 0.0295, 0.858], ["Y", 0.3362, 0.7198, 0.8023], ["O", 0.7689, 0.8196, 0.7716], ["Ga", 0.6878, 0.0139, 0.6722], ["O", 0.031, 0.7525, 0.7036], ["O", 0.9549, 0.9775, 0.8694], ["O", 0.4439, 0.7455, 0.7025], ["O", 0.1653, 0.3458, 0.9635], ["O", 0.8222, 0.4651, 0.6999], ["O", 0.6671, 0.325, 0.9629], ["Ga", 0.9546, 0.131, 0.9397], ["O", 0.9941, 0.0055, 0.9625], ["Y", 0.6173, 0.8354, 0.7382], ["Y", 0.1593, 0.2024, 0.6808], ["O", 0.6465, 0.8162, 0.9613], ["O", 0.6323, 0.7705, 0.8764], ["O", 0.6876, 0.1604, 0.7002]]}, "definitions": "The barrier for holes is the channel's valence edge less the insulator's, and that for electrons is the insulator's conduction edge less the channel's. By our own rule, the glass's valence edge passes over one filled level for every 20 anions, which in oxides usually puts it 0.2 to 0.7 eV under the highest, and with nitrogen can put it further. Its conduction edge passes over up to as many empty levels that are spread over fewer than ten atoms.", "run_times": ["r²SCAN and HSE06 on the channel's crystal (8 atoms): 8 s on 16 vCPUs (Intel Xeon).", "melt, quench and vibrations of the glass with PET-MAD, 6 runs (110 atoms): 2,255 to 2,352 s each on 4 vCPUs (AMD EPYC).", "r²SCAN relaxation of the glass in the DFT code, 6 runs (110 atoms): 158 to 882 s each on 16 vCPUs (AMD EPYC, Intel Xeon).", "levels of the glass in the DFT code, once with HSE06 and twice with dielectric-dependent PBE0, 6 runs (110 atoms): 280 to 1,529 s each on 16 vCPUs (AMD EPYC, Intel Xeon).", "melt and quench of the insulator on the channel with PET-MAD, 10 runs (280 atoms): 622 to 1,478 s each on 16 vCPUs (AMD EPYC, Intel Xeon).", "r²SCAN relaxation of the stack in the DFT code, 10 runs (376 atoms): 293 to 908 s each on 16 vCPUs (AMD EPYC, Intel Xeon)."]}